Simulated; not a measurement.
{"formula": "GeSeS", "space_group": "P2_1/c", "property": "point defect", "of": {"defect": "N on Se's site"}, "method": {"name": "HSE06 supercell at one k-point, with the atoms held where r²SCAN+rVV10 left them after a search in PBEsol, and corrected for its size", "program": "VASP 6.6.1, with our DFT code for the band gap and the permittivities, and pydefect 0.10.1 for the correction", "known_error": "Only two deep acceptors' levels were checked, which were 0.06 and 0.13 eV deeper than measured."}, "notes": ["Charges from +1 to −1 were calculated, in a supercell of 48 atoms whose images lie 11.5 Å apart. There, at one mean-value k-point, away from Γ, VASP relaxed nine defect structures with PBEsol, and then, with r²SCAN+rVV10, the best at each charge that the defect held. A relaxation stops, often at its first step in the second functional, once it is predicted to gain under 4 meV more in the first or 8 meV in the second, and that gain is counted. One that runs out of steps may have up to 50 meV left. The size correction (after Kumagai and Oba) uses a static permittivity of 5.7 to 8.2 by axis.", "Only the nearest neighbours are listed, so longer bonds may be left out.", "The remaining notes are on the crystal's structure and ground state.", "The gap in r²SCAN+rVV10 is typically 20 to 30% too narrow, by our tests."], "caution": "Some of these results are doubtful; see the notes after them.", "structure": {"cell": {"a": 6.207, "b": 8.434, "c": 5.989, "beta": 99.86}, "sites": [["Ge", "4e", 0.1269, 0.1388, 0.1275], ["Se", "4e", 0.2529, 0.6076, 0.5073], ["S", "4e", 0.2533, 0.1385, 0.4985]], "relaxed_in": "r²SCAN+rVV10", "starting_structure": "a calculated one, made by putting other elements into a structure from the Materials Project or the Crystallography Open Database and relaxing it with the learned potential PET-OMat"}, "values": {"host_band_gap_eV": 2.61, "stable_charges": [0, -1], "transition_levels": [{"charges": "0/-1", "above_valence_band_eV": 1.17, "below_conduction_band_eV": 1.44}]}, "ground_state": {"method": "r²SCAN+rVV10", "program": "our DFT code", "energy_above_hull_meV_per_atom": 7, "magnetic_order": "none"}, "notes_on_the_results": {"notes": ["VASP then ran HSE06 on two of the defect's structures and on the perfect cell, with the atoms held. Those are the states that were stable in r²SCAN or might become so, and the hybrid hasn't tested any other charge. The valence-band top is the perfect cell's highest level, moved by r²SCAN's step from its k-point to the true top, and the gap of 2.6 eV is HSE06's by our DFT code.", "As the Fermi level rises through the gap, the defect's charge goes from 0 to −1. (0/−1) lies 1.17 eV above the valence-band top and 1.44 eV below the conduction-band bottom. No positive state was found to be stable in the gap.", "Counting from the valence-band top, the study from r²SCAN+rVV10's energies, in the same gap, has (0/−1) at 1.08 eV.", "At a charge of −1, it has 2 Ge at 1.82 Å, where Se had 2 Ge at 2.37 Å, and lies 0.5 Å off the site. At a charge of 0, with one unpaired electron and 81% of the atoms' spin on one N, it has 2 Ge at 1.89 Å, where Se had 2 Ge at 2.37 Å, and lies 0.8 Å off the site.", "HSE06 often makes so wide a gap too narrow, by a few tenths of an eV or, in the widest, by over 2 eV, so levels may lie further from one edge or both than is given, and one just inside the true gap may be missed."]}, "run_times": {"this_property": ["Our DFT code, r²SCAN single point, 2 runs (12 atoms): 9 s (36 k-points) and 17 s (126 k-points) on 4 vCPUs (AMD EPYC).", "Our DFT code, r²SCAN single point with band energies, 2 runs (12 atoms, 36 k-points): 8 s (bands at 56 k-points) and 12 s (bands at 95 k-points) on 16 vCPUs (AMD EPYC).", "Our DFT code, r²SCAN single point with band energies, 3 runs (12 atoms): from 13 s (36 k-points, bands at 30 k-points) to 17 s (60 k-points, bands at 4 k-points) on 4 vCPUs (AMD EPYC), summing to 46 s.", "Our DFT code, HSE06 single point with band energies (12 atoms, 45 k-points, bands at 6 k-points): 2.6 min on 16 vCPUs (AMD EPYC).", "Our DFT code, r²SCAN DFPT Γ-point phonons, permittivity and Born charges with their ground state (12 atoms, 60 k-points, further k-points of its own for the field's response): 53 s on 16 vCPUs (AMD EPYC).", "pydefect, finite-size charge corrections, 9 runs: 2 to 3 s each on 4 vCPUs (AMD EPYC), summing to 25 s.", "Its runs, timed or not, include those on the perfect crystal, and the semilocal search for the defect's structures."]}}